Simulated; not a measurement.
{"guest": "Sn", "face": "Rh(110)", "about": "Sn in place of Rh, from the face inwards. That bears on whether it gathers at the face of a growing film of Rh, or is buried in it.", "method": "Plane-wave PAW DFT in VASP 6.6.1, with its usual datasets at 450 eV. rev-vdW-DF2 made the structures, from the proposals of the learned potential PET-MAD. RPBE, BEEF-vdW and r²SCAN+rVV10 are single points on those, with all lengths scaled to each one's own lattice. The face is an ideal one, in a small cell with no other defect, and energies are electronic unless they say otherwise. The slab is Rh48, 9.3 Å thick with its lowest 12 atoms held, in a cell of 0.61 nm² by 22.9 Å. Its k-mesh is 3×3 for structures and 4×4 shifted for energies, which are extrapolated from a Gaussian smearing of 0.2 eV, and have a dipole correction. The slab's runs have no spin, and each state was tested for a magnet from one start in rev-vdW-DF2. Against rev-vdW-DF2's, lengths are +1.2% in RPBE, +1.2% in BEEF-vdW, -0.3% in r²SCAN+rVV10. The guest is counted from solid α-Sn, and the atom that it replaces from solid Rh.", "search": "One Rh atom was replaced in each of 4 of its planes. At each site, PET-MAD relaxed 32 starts up to 1.5 Å off the site, and DFT the lowest one or two that stayed within 2.4 Å of it and left the other atoms on theirs. Any structure in which whole planes of the film had slid was set aside, even if lower, since these values are for the unfaulted film. The guest may be lower between the atoms, on top of the face, or where a neighbour has filled the site, none of which is sought here, and nor is any barrier.", "known_errors": ["Our check against measurements, mostly quoted ones, had only lone atoms in pure metals, with no halogen and only two on a lattice site. It added the interstitials' zero-point energies. For the deepest H's energy against the enthalpy of solution in the bulk, in 14 cases (H), rev-vdW-DF2 was off by a mean 0.11 eV (24% of their mean size), and by 21% in the changes between them, which met our mark. The first figure is 42% in RPBE, 52% in BEEF-vdW and 23% in r²SCAN+rVV10. For the face's state against the deepest, beside the enthalpy of segregation, in 15 cases (C, S, Si and H), rev-vdW-DF2 was off by a mean 0.29 eV (23% of their mean size), and by 56% in the changes between them, which missed our mark. The first figure is 25% in RPBE, 25% in BEEF-vdW and 30% in r²SCAN+rVV10. Those on a lattice site were off by 0.70 eV (50%) and 0.75 eV (79%), against measurements that we had marked beforehand as weak.", "In random samples, the differences between a case's states and tops moved by a mean 0.01 eV (1% of their mean size) and at most 0.10 eV, in 174 cases, with two more k-points each way in rev-vdW-DF2. Lone atoms' formation energies then moved by a mean 0.01 eV (1% of their mean size) and at most 0.14 eV, in 171 cases. The Bader charges' grid wasn't tested.", "Our DFT code, a second code with its own datasets, differed on the energies between states and tops by a mean 0.02 eV (1% of their mean size) and at most 0.14 eV, in 122 cases, and in r²SCAN+rVV10 by a mean 0.02 eV (1% of their mean size) and at most 0.15 eV, in 122 cases. It didn't repeat the formation energies.", "On lattice sites, a larger slab moved those differences in rev-vdW-DF2 by a mean 0.11 eV (13% of their mean size) and at most 0.53 eV, in 18 cases, and the formation energies by a mean 0.09 eV (5% of their mean size) and at most 0.59 eV, in 20 cases.", "Between the atoms, a larger slab moved those differences in rev-vdW-DF2 by a mean 0.08 eV (4% of their mean size) and at most 0.37 eV, in 9 cases, and the formation energies by a mean 0.05 eV (4% of their mean size) and at most 0.20 eV, in 9 cases.", "With three times the starts, on the same potential, 1 of 119 states and 1 of 15 tops were new or over 0.05 eV lower."], "sites": [{"site_under_the_outermost_atoms_Å": 0.0, "the_guest_lies": "in the site", "formation_energy_eV": {"rev-vdW-DF2": -2.36, "RPBE": -2.06, "BEEF-vdW": -2.18, "r²SCAN+rVV10": -2.47, "range": "0.41 eV, 18% of their mean size", "signs": "agree"}, "energy_over_that_at_5.2_Å_eV": {"rev-vdW-DF2": -1.85, "RPBE": -1.55, "BEEF-vdW": -1.51, "r²SCAN+rVV10": -1.79, "range": "0.34 eV, 20% of their mean size", "signs": "agree"}, "in_rev-vdW-DF2": {"move_off_the_site_Å": 0.33, "height_over_the_clean_face's_outermost_atoms_Å": 0.33, "nearest_neighbours_Å": {"Rh": [2.73, 2.73, 2.79, 2.79, 2.8, 2.8, 2.93]}, "bader_charge_e": 0.56, "largest_move_of_a_film_atom_Å": 0.04, "it_and_its_neighbours_Å": "Sn 0.00 0.00 0.33; Rh -0.91 2.56 0.04; Rh 0.91 -2.56 0.04; Rh 1.35 1.90 -1.21; Rh -1.35 -1.90 -1.21; Rh -2.24 0.63 -1.22; Rh 2.24 -0.63 -1.22; Rh 0.00 0.00 -2.60"}}, {"site_under_the_outermost_atoms_Å": 1.2, "the_guest_lies": "in the site", "formation_energy_eV": {"rev-vdW-DF2": -1.18, "RPBE": -1.1, "BEEF-vdW": -1.24, "r²SCAN+rVV10": -1.37, "range": "0.27 eV, 22% of their mean size", "signs": "agree"}, "energy_over_that_at_5.2_Å_eV": {"rev-vdW-DF2": -0.66, "RPBE": -0.59, "BEEF-vdW": -0.57, "r²SCAN+rVV10": -0.68, "range": "0.11 eV, 18% of their mean size", "signs": "agree"}, "in_rev-vdW-DF2": {"move_off_the_site_Å": 0.24, "height_over_the_clean_face's_outermost_atoms_Å": -0.96, "nearest_neighbours_Å": {"Rh": [2.66, 2.66, 2.66, 2.66, 2.73, 2.73, 2.84, 2.84, 2.85, 2.85, 2.97]}, "bader_charge_e": 0.81, "largest_move_of_a_film_atom_Å": 0.15, "it_and_its_neighbours_Å": "Sn 0.00 0.00 -0.96; Rh 1.45 1.97 0.07; Rh -1.45 -1.97 0.07; Rh 2.38 -0.62 0.07; Rh -2.38 0.62 0.07; Rh -0.91 2.56 -1.16; Rh 0.91 -2.56 -1.16; Rh 1.35 1.91 -2.58; Rh -1.35 -1.91 -2.58; Rh -2.26 0.64 -2.58; Rh 2.26 -0.64 -2.58; Rh 0.00 0.00 -3.93"}}, {"site_under_the_outermost_atoms_Å": 4.0, "the_guest_lies": "in the site", "formation_energy_eV": {"rev-vdW-DF2": -0.6, "RPBE": -0.59, "BEEF-vdW": -0.74, "r²SCAN+rVV10": -0.77, "range": "0.18 eV, 27% of their mean size", "signs": "agree"}, "energy_over_that_at_5.2_Å_eV": {"rev-vdW-DF2": -0.09, "RPBE": -0.08, "BEEF-vdW": -0.07, "r²SCAN+rVV10": -0.08, "range": "0.02 eV, of values near zero", "signs": "agree"}, "in_rev-vdW-DF2": {"move_off_the_site_Å": 0.08, "height_over_the_clean_face's_outermost_atoms_Å": -3.87, "nearest_neighbours_Å": {"Rh": [2.72, 2.72, 2.72, 2.72, 2.72, 2.72, 2.73, 2.73, 2.73, 2.73, 2.77, 2.79]}, "bader_charge_e": 0.87, "largest_move_of_a_film_atom_Å": 0.1, "it_and_its_neighbours_Å": "Sn 0.00 0.00 -3.87; Rh 0.91 -2.56 -3.93; Rh -0.91 2.56 -3.93; Rh 1.36 1.92 -5.24; Rh -1.36 -1.92 -5.24; Rh 2.27 -0.64 -5.23; Rh -2.27 0.64 -5.23; Rh -1.38 -1.94 -2.53; Rh 1.38 1.94 -2.53; Rh 2.29 -0.64 -2.53; Rh -2.30 0.64 -2.53; Rh 0.00 0.00 -1.11; Rh 0.00 0.00 -6.66"}}, {"site_under_the_outermost_atoms_Å": 5.2, "the_guest_lies": "in the site", "formation_energy_eV": {"rev-vdW-DF2": -0.51, "RPBE": -0.51, "BEEF-vdW": -0.67, "r²SCAN+rVV10": -0.68, "range": "0.17 eV, 29% of their mean size", "signs": "agree"}, "in_rev-vdW-DF2": {"move_off_the_site_Å": 0.0, "height_over_the_clean_face's_outermost_atoms_Å": -5.23, "nearest_neighbours_Å": {"Rh": [2.69, 2.71, 2.71, 2.71, 2.71, 2.71, 2.71, 2.75, 2.76, 2.76, 2.76, 2.76]}, "bader_charge_e": 0.87, "largest_move_of_a_film_atom_Å": 0.12, "it_and_its_neighbours_Å": "Sn 0.00 0.00 -5.23; Rh 0.00 0.00 -7.92; Rh 1.36 1.92 -3.90; Rh -1.36 -1.92 -3.90; Rh 2.27 -0.64 -3.89; Rh -2.27 0.64 -3.89; Rh 0.90 -2.56 -5.21; Rh -0.90 2.56 -5.21; Rh 0.00 0.00 -2.47; Rh 1.37 1.94 -6.63; Rh -1.37 -1.94 -6.63; Rh 2.28 -0.64 -6.63; Rh -2.28 0.64 -6.63"}}], "doubts": ["Some of these results are doubtful; see the notes after them."], "notes_on_the_results": {"doubts": ["The state at 5.2 Å may be a magnet, as its test with spin gave no usable energy."]}, "run_times": ["a search with the learned potential PET-MAD, 5 runs (48 atoms): 38 to 74 s each on 16 vCPUs (AMD EPYC).", "rev-vdW-DF2 single point on a slab in our DFT code, 5 runs (48 atoms): 54 to 227 s each on 16 vCPUs (Intel Xeon).", "r²SCAN+rVV10 single point on a slab in our DFT code, 5 runs (48 atoms): 165 to 444 s each on 16 vCPUs (Intel Xeon)."]}